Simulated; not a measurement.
{"formula": "K2VCl4F2", "space_group": "C2/m", "property": "band gap", "method": {"name": "HSE06, without phonons or spin–orbit coupling", "program": "dft", "known_error": "In our tests on 44 magnetic insulators of 3d metals, HSE06 missed the measured gap, mostly an edge of absorption, by 0.7 eV on average, and was usually too wide."}, "notes": ["Whether the gap is direct is judged in the zone of the magnetic cell, which is twice as large as the crystal's primitive cell and folds its bands.", "Excitations within a partly filled d shell can absorb light far below this gap.", "The remaining notes are on the crystal's structure and ground state.", "r²SCAN+U can choose the wrong magnetic order, or give one to a crystal that really has none.", "A U can give moments to a compound with one d electron that really has none, as it does the metal SrVO₃, and VO₂, whose ions really pair."], "values": {"band_gap_eV": 3.06, "gap_type": "direct", "least_direct_gap_eV": 3.06, "sizes_of_the_largest_moments_within_atomic_spheres_μB": {"V": 0.76}}, "structure": {"cell": {"a": 10.791, "b": 6.967, "c": 5.384, "beta": 98.48}, "sites": [["K", "4i", 0.3373, 0, 0.6901], ["V", "2a", 0, 0, 0], ["Cl", "8j", 0.1, 0.2426, 0.7973], ["F", "4i", 0.128, 0, 0.2493]], "relaxed_in": "r²SCAN+U (U = 1 eV on V)", "starting_structure": "a calculated one from the Alexandria database"}, "ground_state": {"method": "r²SCAN+U", "program": "dft", "energy_above_hull_meV_per_atom": 14, "band_gap_eV": 1.75, "magnetic_order": "antiferromagnetic"}, "notes_on_the_results": {"notes": ["The remaining notes are on the crystal's structure and ground state.", "The crystal lies 14 meV per atom above another structure of this formula, one from our own calculations in space group C2/m too but with its atoms arranged differently."]}, "run_times": {"this_property": ["HSE06 single point with band energies (18 atoms, 24 k-points, bands at 5 k-points, spin-polarised): 57 s on 16 vCPUs (Intel Xeon)."]}}